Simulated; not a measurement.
{"formula": "BiAsSe", "space_group": "Pnma", "property": "surface energy and work function", "of": {"face": "(1 0 1)", "termination": "Se, with Bi at 0.11 Å beneath it as cut"}, "method": {"name": "r²SCAN+rVV10 on a slab", "program": "dft", "known_error": "In our r²SCAN tests, work functions were 0.2 eV too low on average and up to 0.7 (37 faces of 16 crystals), and five elements' mean surface energies within 21% of measurement; compounds' are untested."}, "notes": ["The surface stress is rough: in our test on one face of a metal, it went from 0.8 to 1.9 N/m with the mesh and the thickness.", "The cut breaks 7.9 Bi–Se (3.23 Å) bonds per nm², for the two new faces together.", "The slab is bare and stoichiometric. A learned potential (PET-OMat) chose its cut and starting positions, from which r²SCAN+rVV10 relaxed it. A reconstruction may have been missed, and no other thickness was tried.", "The values leave out spin–orbit coupling."], "values": {"surface_energy_J_per_m2": 0.44, "work_function_eV": 4.64, "tensile_surface_stress_averaged_over_directions_N_per_m": 0.6, "outer_atoms_move_out_from_slab_middle_A": {"Se": 0.15}}, "structure": {"cell": {"a": 8.031, "b": 3.889, "c": 10.152}, "sites": [["Bi", "4c", 0.1386, 0.25, 0.2107], ["As", "4c", 0.0986, 0.25, 0.4879], ["Se", "4c", 0.0944, 0.25, 0.8509]], "relaxed_in": "r²SCAN+rVV10", "starting_structure": "a calculated one from the Alexandria database", "slab": {"atoms": 24, "thickness_A": 12.6, "surface_cell": {"a": 3.89, "b": 12.94, "gamma": 90.0}}}, "ground_state": {"method": "r²SCAN+rVV10", "program": "dft", "energy_above_hull_meV_per_atom": 62, "magnetic_order": "none"}, "notes_on_the_results": {"notes": ["The slab has a gap of 0.15 eV, at whose middle the Fermi level is taken."]}, "run_times": {"this_property": ["The learned potential PET-OMat, first guess at the structure, which DFT may not use (12 atoms): 11 s on 4 vCPUs (AMD EPYC).", "The learned potential PET-OMat, screening and relaxations of candidate slabs, 3 runs (at most 112 atoms): from 39 s (1 face) to 6.2 min (14 faces) on 16 vCPUs (AMD EPYC), summing to 8.1 min.", "r²SCAN+rVV10 relaxation in a fixed cell, 4 runs (cell with vacuum): from 7.4 min (24 atoms, 30 k-points, 7 steps) to 87 min (48 atoms, 16 k-points, 14 steps) on 16 vCPUs, summing to 2.4 h.", "r²SCAN+rVV10 single point, 7 runs: from 40 s (12 atoms, 686 k-points) to 16 min (48 atoms, 30 k-points, cell with vacuum) on 16 vCPUs, summing to 30 min.", "r²SCAN+rVV10 single point with band energies, 3 runs (cell with vacuum): from 2.5 min (24 atoms, 70 k-points, bands at 21 k-points) to 21 min (48 atoms, 30 k-points, bands at 14 k-points) on 16 vCPUs, summing to 29 min.", "Together these used 56 vCPU-hours.", "These runs were for 4 cuts of its faces together."]}}